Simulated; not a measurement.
{"formula": "TaAu5", "space_group": "P4/mmm", "property": "optical response and colour of a metal", "method": {"name": "r²SCAN", "program": "dft", "known_error": "In our tests on 21 metals, its reflectance near 633 nm missed the measured one by 4 percentage points in the median, but by 19 to 28 in copper, TiN and AuAl₂, and in an earlier test by 38 in VN."}, "notes": ["The spectrum is that of independent particles, without local fields or spin–orbit coupling. The free electrons' damping isn't calculated, but taken as 0.1 eV. The transitions between bands are smeared by 0.1 eV, and their lifetimes, which would smooth peaks and dips, are left out.", "A reflectance is a flat surface's at normal incidence, and the colour is that of its mirror reflection in daylight. They and ε are means over polarisations. The film is free-standing and has that mean ε, and the sunlight is AM1.5G. The sphere is far smaller than the wavelength, and a value for a range is a mean over photon energy. The dip is the lowest clear local minimum from 390 to 750 nm, and its place is only rough.", "r²SCAN puts the filled d bands of Au too high, so any transitions from them begin too low, in a true metal by some tenths of an eV.", "The lowest plasmon is taken as the first energy at which ε₁ rises through zero with an ε₂ under 2, or under 5 if that zero is sharp. The strongest peak of energy loss can lie far higher. Over 8 eV ε₁ often grazes zero, so the plasmon can be many eV wide, and another zero could have counted. Its energy hasn't been tested against measurement."], "values": {"unscreened_plasma_energy_of_free_electrons_eV": 6.05, "least_unscreened_plasma_energy_over_polarisations_eV": 5.06, "polarisation_of_plasmon_and_onset": "across c", "lowest_plasmon_eV": 11.24, "interband_onset_eV": null, "reflectance_percent": {"450 nm": 47, "550 nm": 58, "633 nm": 72, "650 nm": 73}, "permittivity_at_633_nm": {"ε1": -13, "ε2": 12}, "dip_in_reflectance": {"wavelength_nm": 480, "reflectance_percent": 46}, "interband_ε2": {"0.5 eV": 71, "0.75 eV": 63, "1 eV": 45, "1.25 eV": 31, "1.5 eV": 24, "2 eV": 11, "3 eV": 12, "5 eV": 5.5}, "plasmonic_quality_−ε1/ε2_at_633_nm": 1.0, "colour_CIELAB": {"L*": 81, "a*": 8, "b*": 12, "C*": 15}, "sunlight_absorbed_by_an_opaque_piece_percent": 31, "daylight_through_a_10_nm_film_percent": 36, "width_of_hyperbolic_range_eV": 0.0, "absorption_of_a_small_sphere_in_water_um2_per_um3": {"400 to 700 nm": 21, "700 to 1350 nm": 3.4}, "mean_interband_ε2_from_800_to_2500_nm": 46}, "structure": {"cell": {"a": 2.935, "c": 12.18}, "sites": [["Ta", "1a", 0, 0, 0], ["Au", "1d", 0.5, 0.5, 0.5], ["Au", "2g", 0, 0, 0.3322], ["Au", "2h", 0.5, 0.5, 0.1604]], "relaxed_in": "r²SCAN", "starting_structure": "a calculated one from the Alexandria database"}, "ground_state": {"method": "r²SCAN", "program": "dft", "energy_above_hull_meV_per_atom": 4, "magnetic_order": "none"}, "notes_on_the_results": {"notes": ["The free electrons' plasma energy is 6.05 eV (6.5 across c and 5.1 along c). The plasmon is given for light polarised across c, where the crystal conducts best. That polarisation's ε₁ first rises through zero at 6.29 eV, but with an ε₂ of 4.8 that is too damped to count as a plasmon. With such a loss a zero counts only if its width is under a fifth of its energy, and this one's width is 3.76 eV. The lowest zero that is sharp, or has little loss, is the plasmon at 11.24 eV.", "Up to 8 eV, the mean ε₂ of the transitions between bands has a local peak of 13 at 2.9 eV. For light polarised across c, the ε₂ of the transitions between bands is already over 1 at 0.3 eV, the lowest energy that is looked at, so no onset is given. A clear window, in which it stays under 1 just above the plasmon, is looked for only where the plasmon lies under 5 eV.", "At 633 nm, depending on the polarisation, it reflects 69% across c and 76% along c, a contrast of 7 points.", "Between 0.5 and 5 eV, a small sphere of it in water absorbs with its most prominent peak at 2.33 eV, where its cross-section for each volume is 27 μm² per μm³ and ε is −3.2 + 6.9i for the polarisation that absorbs most. By 5 eV that cross-section has risen further, to 78. The sphere's plasmon needs ε₁ near −3.5 and a small ε₂.", "From 5.13 eV to 6.28 eV, ε₁ is negative for one polarisation and positive for another, and that is the widest of several such stretches. But to count as hyperbolic it has to be larger in size than ε₂ in both, and no such range is 0.05 eV wide. Within that stretch it comes nearest at 5.35 eV, where ε is −0.72 + 5.4i across c and 0.66 + 4.8i along c."]}, "run_times": {"this_property": ["r²SCAN single point with independent-particle optics (6 atoms, 576 k-points, 37 empty bands): 21 min on 4 vCPUs (AMD EPYC)."]}}